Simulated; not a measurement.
{"formula": "CsNiPu2Se4", "space_group": "Cmcm", "property": "Bader charges", "method": {"name": "r²SCAN+rVV10, with Bader's analysis of the density", "program": "our DFT code", "known_error": "In our tests on over 100 crystals, our DFT code's and VASP's mean charges of an element differed by 0.01 e in the median, and by about 0.3 e at most, in perchlorates, where our DFT code's match a calculation with all the electrons."}, "notes": ["Sites are numbered by element in the order of the structure's list, and are given only where an element's atoms differ by 0.05 e or more.", "A Bader charge is not an oxidation state: in a salt it's usually smaller, and in an alloy it also counts how the atoms share the space.", "Our own script averages the atoms' charges, and gives any maximum of the density on a bond between two like atoms of a non-metal or metalloid to those atoms.", "Electrons between the atoms, as in an electride, count as an atom's unless the density has a maximum there.", "The values leave out spin–orbit coupling.", "The remaining notes are on the crystal's structure and ground state.", "A partly filled 5f shell has several states in r²SCAN, and a calculation can end in one that is up to 0.1 eV per atom above the lowest, with another gap and another ranking of the magnetic orders. In our tests, r²SCAN's volumes for metals with moments on plutonium ran from 6% too small to 10% too large.", "The ground state's moments on plutonium are the spins alone, without the orbital moments that spin–orbit coupling brings. The real moments on plutonium, and their order, may be quite different, and in many such metals they vanish.", "DFT can miss strong correlation in the 5f bands of plutonium, so the real states at the Fermi level may be quite different.", "Without a U, r²SCAN+rVV10 can turn an insulating sulfide or selenide with moments into a metal, as r²SCAN did GaV₄S₈ in our tests, though most such metals had no gap in HSE06 either.", "r²SCAN+rVV10 can give a metal moments that are too large, or that the real one lacks, and can choose the wrong order."], "caution": "The crystal's structure or ground state is in some doubt; see the notes after the results.", "values": {"mean_charges_e": {"Cs": 0.77, "Ni": 0.38, "Pu": 1.68, "Se": -1.13}, "charges_of_unlike_sites_e": {"Se1": -1.27, "Se2": -1.03, "Se3": -1.11}, "mean_basin_volumes_Å3": {"Cs": 34.5, "Ni": 14.5, "Pu": 21.9, "Se": 32.4}}, "structure": {"cell": {"a": 4.195, "b": 14.751, "c": 14.361}, "sites": [["Cs", "4c", 0, 0.104, 0.25], ["Ni", "4c", 0, 0.8345, 0.25], ["Pu", "8f", 0, 0.3663, 0.0581], ["Se", "4a", 0, 0, 0], ["Se", "4c", 0, 0.4159, 0.25], ["Se", "8f", 0, 0.257, 0.6116]], "relaxed_in": "r²SCAN+rVV10", "starting_structure": "a calculated one from the Alexandria database"}, "ground_state": {"method": "r²SCAN+rVV10", "program": "our DFT code", "energy_above_hull_meV_per_atom": 30, "magnetic_order": "ferrimagnetic", "kind_of_order_is_decided_in_this_method": false}, "notes_on_the_results": {"notes": ["The remaining notes are on the crystal's structure and ground state.", "The magnetic order is undecided, since the lowest states are too close to rank with confidence."]}, "run_times": {"this_property": ["Our DFT code, r²SCAN+rVV10 single point with Bader charges (16 atoms, 192 k-points, spin-polarised): 3.5 min on 16 vCPUs (Intel Xeon)."]}}